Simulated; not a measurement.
{"material": "amorphous MgAl₂O₄", "defect": "interstitial Ag", "method": "These results are calculated by density functional theory, in the hybrid HSE06 unless a key names another functional. The film is modelled by 6 periodic cells, with no surface, which were chosen from 8 for a low energy and a wide gap. First the learned potential PET-MAD-S 1.6 quenched them from the melt at about 60 K/ps, with springs to keep hot anions from pairing. r²SCAN then aged each by keeping whichever of over 100 local disturbances lowered it, and r²SCAN+rVV10 relaxed it to zero stress. Plain r²SCAN then relaxed its atoms once more. Each site is a random hollow of a cell. The film only relaxes about the defect, and isn't melted or annealed with it, so an impurity that was there during growth may be bonded otherwise. The search can move the defect by a bond or more, and to another place at each charge. Our plane-wave PAW DFT code relaxed each charge at fixed volume and spin, first in r²SCAN (500 eV) from distorted starts and from the neighbouring charges' structures, and then in HSE06 (450 eV) from the best of those, at the k-point (¼, ¼, ¼), with Γ too for the band edges. Spin–orbit coupling and zero-point motion are left out. Charged cells have Kumagai and Oba's correction, and vertical levels that of Gake et al., both in our own code, with the film's dielectric constants from perturbation theory in r²SCAN, at Γ in one to three of its cells.", "known_error": "In our tests, mostly on vacancies, H and main-group guests in oxides and nitrides, a site's thermodynamic level in HSE06 moved by 0.05 eV in VASP at the same structures (root mean square), by 0.2 in a cell four times as large, and by 0.2 with 60% more starts, which moved a mean of six sites by 0.1. Most hardly moved, and a few by 1 eV or more. Those starts moved HSE06's vertical levels by 0.4 eV, and formation energies in both HSE06 and r²SCAN by 0.2, apart from two sites in Si₃N₄. Where we compared them, HSE06's gaps of such cells lay from about 1.5 eV under measured ones (SiO₂ and AlN) to about 1 over (Nb₂O₅), so whether a level near an edge is in a real film's gap isn't settled.", "check_against_measurements": "In HSE06, eleven vertical levels in amorphous oxides were 0.9 eV from measured absorption, photoemission and detrapping energies (root mean square), which misses our bar of 0.6, though an absorption also has the attraction that these leave out. The error in a change was 1.2 eV, against 2.1 for predicting none. HSE06's thermodynamic levels in two silicate glasses failed against redox potentials in melts: under 80% of pairs were in order, and changes were worse than predicting none. A melt compensates each charge and these cells don't, and the errors follow the defect's charge, by about 1 eV for each unit.", "definitions": "A level is the Fermi level at which two relaxed charges are equal in energy, whatever barrier lies between them. A vertical level keeps the atoms of its first charge, and has no attraction between electron and hole. Each method's edges are its own highest filled and lowest empty levels of the same cell with nothing added. They can be tail states, and they and the film's own traps can lie on the miscoordinated atoms that a fast quench leaves. U is the level at which a charge gains an electron less that at which it loses one. It is given only at sites where every carrier is on or beside the defect, and the spin on the Ag changes in both steps with no bond between anions made or broken, so its mean needn't be the difference of the mean levels. A carrier counts as spread if under about half of it lies in a sphere of 15 atoms' volume. So small a cell can't hold a shallow, hydrogen-like state. A state with no unpaired electron is spin-restricted. Each method has its own state of each charge, which is the lowest that it found, except that one with a spread carrier has to be 0.7 eV lower to count, and one with a carrier trapped elsewhere 0.5 eV. Charges that weren't tried can be lower, as the film itself can trap further carriers. A bond is any contact within 0.45 Å of the covalent radii's sum that no third atom bridges at over 80°. Formation energies have the Fermi level at the method's own valence edge, and exchange atoms with fcc Ag. They leave out what the glass itself gained, where undoing the defect shows a gain. If the Ag held all the change, its formal valence would be the charge. An atom's spin or share is that in its Voronoi cell.", "charges_tried": ["+3", "+2", "+1", "0", "−1"], "site": "3 of 6", "place_angstrom": [6.84, 2.04, 9.32], "the_host_cells_atoms_by_number_of_bonds_in_r2scan": {"Al": {"4": 21, "5": 7, "6": 2}, "Mg": {"4": 1, "5": 12, "6": 2}, "O": {"2": 1, "3": 33, "4": 24, "5": 2}}, "structure_before_relaxing_made_from_the_r2scan_host": {"lattice_angstrom": [[10.257, -0.256, -0.118], [-0.259, 10.876, 0.151], [-0.118, 0.155, 10.275]], "positions_angstrom": {"Al1": [0.08, 9.85, 8.34], "Al2": [6.68, 8.64, 2.42], "Al3": [3.93, 1.21, 4.32], "Al4": [9.48, 2.02, 6.4], "Al5": [6.28, 7.71, 5.24], "Al6": [9.36, 8.42, 5.81], "Al7": [4.27, 3.64, 5.58], "Al8": [3.64, 8.59, 7.14], "Al9": [1.14, 7.04, 7.9], "Al10": [1.78, 1.08, 2.44], "Al11": [5.8, 4.53, 0.41], "Al12": [5.27, 0.43, 6.73], "Al13": [1.16, 3.9, 8.46], "Al14": [3.77, 10.62, 1.13], "Al15": [3.07, 3.81, 2.87], "Al16": [6.64, 5.72, 3.09], "Al17": [9.56, 0.28, 4.12], "Al18": [2.87, 5.58, 10.23], "Al19": [6.79, 10.56, 4.98], "Al20": [8.69, 4.76, 9.25], "Al21": [5.14, 2.03, 1.68], "Al22": [5.71, 8.4, 9.66], "Al23": [9.44, 7.4, 2.66], "Al24": [7.99, 2.78, 1.18], "Al25": [7.28, 2.84, 4.12], "Al26": [9.57, 4.56, 3.01], "Al27": [2.18, 1.19, 9.65], "Al28": [8.18, 6.97, 7.84], "Al29": [7.14, -0.04, 0.46], "Al30": [7.73, 10.25, 8.13], "Mg31": [1.93, 0.37, 6.34], "Mg32": [3.72, 7.47, 2.18], "Mg33": [9.62, 1.3, 9.29], "Mg34": [0.47, 7.15, 0.47], "Mg35": [3.81, 6.49, 5.07], "Mg36": [9.17, 4.87, 5.99], "Mg37": [2.66, 8.81, 10.04], "Mg38": [5.04, 6.29, 7.92], "Mg39": [1.63, 9.12, 3.28], "Mg40": [6.68, 3.42, 6.85], "Mg41": [9.62, 10.1, 1.17], "Mg42": [0.87, 3.24, 1.13], "Mg43": [4.36, 3.18, 8.61], "Mg44": [1.13, 6.76, 5.01], "Mg45": [1.37, 3.26, 5.03], "O46": [3.25, 1.27, 1.29], "O47": [4.48, 5.37, 9.58], "O48": [2.63, 7.43, 3.85], "O49": [1.04, 8.44, 9.01], "O50": [4.62, 4.54, 7.04], "O51": [3.19, 4.61, 4.5], "O52": [8.31, 3.09, 5.68], "O53": [8.67, 1.04, 7.57], "O54": [1.17, 0.63, 8.26], "O55": [7.57, 4.23, 0.18], "O56": [0.3, 1.49, 5.36], "O57": [2.46, 2.87, 9.02], "O58": [6.73, 2.59, 2.36], "O59": [9.47, 3.14, 2.0], "O60": [7.78, 7.21, 5.97], "O61": [6.44, 10.02, 9.43], "O62": [7.67, 7.18, 2.67], "O63": [0.44, 3.57, 6.93], "O64": [4.27, 2.52, 3.14], "O65": [5.5, 8.2, 1.16], "O66": [8.5, 9.8, 5.03], "O67": [2.54, 6.92, 0.66], "O68": [5.88, 3.38, 5.03], "O69": [8.71, 8.76, 7.62], "O70": [2.98, 9.26, 1.77], "O71": [1.73, 5.55, 8.79], "O72": [5.24, 2.89, 0.17], "O73": [3.17, 2.18, 5.63], "O74": [6.64, 7.19, 8.77], "O75": [5.64, 0.32, 1.32], "O76": [7.9, 4.92, 7.66], "O77": [9.32, 6.39, 9.23], "O78": [0.14, 8.65, 1.71], "O79": [5.43, 0.59, 4.91], "O80": [5.48, 1.95, 7.55], "O81": [5.45, 5.27, 1.91], "O82": [2.43, 11.02, 3.89], "O83": [-0.14, 8.08, 4.34], "O84": [3.36, -0.14, 9.6], "O85": [0.92, 1.26, 0.61], "O86": [2.45, 7.29, 6.71], "O87": [10.0, 3.5, 9.45], "O88": [0.29, 0.18, 2.87], "O89": [7.74, 9.83, 1.75], "O90": [5.58, 6.46, 4.23], "O91": [3.52, 10.31, 6.87], "O92": [0.55, 9.61, 6.58], "O93": [10.09, 6.56, 6.64], "O94": [2.58, 4.32, 1.26], "O95": [8.13, 1.36, 0.19], "O96": [7.96, 1.1, 4.1], "O97": [-0.27, 6.12, 2.09], "O98": [4.14, 8.21, 8.82], "O99": [6.49, 10.28, 6.78], "O100": [9.13, 10.2, 9.5], "O101": [7.89, 4.6, 3.61], "O102": [4.93, 7.65, 6.36], "O103": [0.27, 4.95, 4.59], "O104": [1.63, 2.76, 3.06], "O105": [6.18, 9.08, 4.08], "Ag106": [6.84, 2.04, 9.32]}}, "gap_in_hse06_ev": 5.14, "gap_in_r2scan_ev": 4.09, "levels": [{"charges": "+3/+2", "above_valence_edge_in_hse06_ev": 0.32, "below_conduction_edge_in_hse06_ev": 4.82, "above_valence_edge_in_r2scan_ev": -0.33}, {"charges": "+2/+1", "above_valence_edge_in_hse06_ev": 0.55, "below_conduction_edge_in_hse06_ev": 4.59, "above_valence_edge_in_r2scan_ev": -0.1}, {"charges": "+1/0", "above_valence_edge_in_hse06_ev": 4.08, "below_conduction_edge_in_hse06_ev": 1.06, "above_valence_edge_in_r2scan_ev": 3.21}, {"charges": "0/−1", "above_valence_edge_in_hse06_ev": 4.24, "below_conduction_edge_in_hse06_ev": 0.9, "above_valence_edge_in_r2scan_ev": 3.37}], "vertical_levels": [{"from_charge": "+3", "to_charge": "+2", "above_valence_edge_in_hse06_ev": 1.87, "below_conduction_edge_in_hse06_ev": 3.27}, {"from_charge": "+2", "to_charge": "+3", "above_valence_edge_in_hse06_ev": -1.18, "below_conduction_edge_in_hse06_ev": 6.32, "notes_on_hse06": ["Here it lies within the valence band."]}, {"from_charge": "+2", "to_charge": "+1", "above_valence_edge_in_hse06_ev": 2.54, "below_conduction_edge_in_hse06_ev": 2.6}, {"from_charge": "+1", "to_charge": "+2", "above_valence_edge_in_hse06_ev": -0.78, "below_conduction_edge_in_hse06_ev": 5.92, "notes_on_hse06": ["Here it lies within the valence band."]}, {"from_charge": "0", "to_charge": "+1", "above_valence_edge_in_hse06_ev": 2.69, "below_conduction_edge_in_hse06_ev": 2.45}, {"from_charge": "0", "to_charge": "−1", "above_valence_edge_in_hse06_ev": 5.3, "below_conduction_edge_in_hse06_ev": -0.16, "notes_on_hse06": ["Here it lies within the conduction band."]}, {"from_charge": "−1", "to_charge": "0", "above_valence_edge_in_hse06_ev": 3.0, "below_conduction_edge_in_hse06_ev": 2.14}], "u_by_charge_in_hse06_ev": {"+2": 0.23, "+1": 3.53, "0": 0.16}, "states_in_hse06": [{"charge": "+3", "unpaired_electrons": 0, "carriers": "on or beside the defect", "lowest_of_the_charges_tried_at_fermi_levels": "below 0.32 eV", "formation_energy_in_r2scan_ev": 0.51, "correction_included_in_hse06_ev": 2.7, "bonds_of_the_added_Ag": "O at 1.94, O at 1.99, O at 2.02, O at 2.02 Å", "other_minima": [{"uncorrected_energy_over_this_in_hse06_ev": 0.31, "unpaired_electrons": 2, "carriers": "some trapped elsewhere in the film"}], "unpaired_electrons_tried_in_either_method": [0, 2], "starts": {"HSE06": 2, "r²SCAN": 21}, "largest_force_ev_per_angstrom": 0.014, "relaxed_positions_of_atoms_that_moved_over_0.15_angstrom": {"Al4": [9.97, 1.75, 6.66], "Al12": [5.18, 0.26, 6.68], "Al25": [7.45, 2.77, 4.04], "Al27": [2.02, 1.28, 9.41], "Mg31": [1.98, 0.19, 5.94], "Mg33": [9.54, 1.38, 9.39], "Mg36": [9.53, 4.7, 6.15], "Mg38": [4.9, 6.38, 8.01], "Mg40": [6.67, 5.14, 6.04], "O46": [3.34, 1.32, 1.57], "O50": [4.79, 4.68, 6.91], "O52": [8.65, 2.88, 5.71], "O53": [8.52, 1.14, 7.61], "O54": [0.86, 0.94, 8.01], "O56": [0.41, 1.39, 5.31], "O60": [7.67, 7.11, 6.04], "O63": [0.63, 3.56, 6.94], "O64": [4.42, 2.65, 3.28], "O68": [6.16, 3.28, 5.27], "O76": [8.01, 4.96, 7.56], "O80": [5.44, 1.72, 7.64], "O82": [2.38, 11.03, 4.06], "O84": [3.15, -0.02, 9.57], "O90": [5.77, 6.19, 4.5], "O101": [7.93, 4.57, 3.76], "Ag106": [7.12, 2.31, 6.76]}}, {"charge": "+2", "unpaired_electrons": 1, "carriers": "on or beside the defect", "lowest_of_the_charges_tried_at_fermi_levels": "above 0.32 eV and below 0.55 eV", "formation_energy_in_r2scan_ev": 0.19, "correction_included_in_hse06_ev": 1.43, "bonds_of_the_added_Ag": "O at 2.05, O at 2.12, O at 2.20, O at 2.22 Å", "atoms_with_most_spin": [{"atom": "Ag106", "spin": 0.46}, {"atom": "O80", "spin": 0.15, "from_the_added_atom_angstrom": 2.0, "bonds": "Al at 1.75, Mg at 1.95, Ag at 2.05 Å"}, {"atom": "O68", "spin": 0.14, "from_the_added_atom_angstrom": 2.2, "bonds": "Al at 1.78, Al at 1.81, Mg at 2.04, Ag at 2.20 Å"}, {"atom": "O52", "spin": 0.14, "from_the_added_atom_angstrom": 2.1, "bonds": "Al at 1.79, Al at 1.92, Mg at 2.02, Ag at 2.12 Å"}], "unpaired_electrons_tried_in_either_method": [1], "starts": {"HSE06": 1, "r²SCAN": 16}, "largest_force_ev_per_angstrom": 0.023, "relaxed_positions_of_atoms_that_moved_over_0.15_angstrom": {"Al4": [9.68, 1.93, 6.43], "Al12": [5.17, 0.29, 6.74], "Al27": [2.09, 1.18, 9.49], "Mg31": [1.92, 0.27, 6.14], "Mg36": [9.49, 4.76, 6.11], "Mg38": [4.9, 6.4, 8.0], "Mg40": [6.64, 5.16, 5.97], "O46": [3.34, 1.26, 1.56], "O50": [4.72, 4.85, 6.77], "O52": [8.54, 3.05, 5.61], "O54": [1.08, 0.68, 8.11], "O60": [7.65, 7.1, 6.03], "O64": [4.37, 2.62, 3.27], "O68": [6.06, 3.38, 5.17], "O80": [5.25, 1.73, 7.73], "O82": [2.37, 11.03, 4.08], "O90": [5.75, 6.28, 4.43], "Ag106": [6.99, 2.45, 6.94]}}, {"charge": "+1", "unpaired_electrons": 0, "carriers": "on or beside the defect", "lowest_of_the_charges_tried_at_fermi_levels": "above 0.55 eV and below 4.08 eV", "formation_energy_in_r2scan_ev": 0.09, "correction_included_in_hse06_ev": 0.57, "bonds_of_the_added_Ag": "O at 2.11, O at 2.23, O at 2.42, Mg at 2.76 Å", "unpaired_electrons_tried_in_either_method": [0, 2], "starts": {"HSE06": 2, "r²SCAN": 13}, "largest_force_ev_per_angstrom": 0.025, "relaxed_positions_of_atoms_that_moved_over_0.15_angstrom": {"Mg40": [6.62, 3.82, 6.66], "Mg43": [4.26, 3.35, 8.57], "O80": [5.24, 2.03, 7.41], "Ag106": [6.85, 2.05, 8.76]}}, {"charge": "0", "unpaired_electrons": 1, "carriers": "on or beside the defect", "lowest_of_the_charges_tried_at_fermi_levels": "above 4.08 eV and below 4.24 eV", "formation_energy_in_r2scan_ev": 3.3, "bonds_of_the_added_Ag": "O at 2.37, O at 2.41, O at 2.44, Mg at 2.59, Mg at 2.79 Å", "atoms_with_most_spin": [{"atom": "Ag106", "spin": 0.33}, {"atom": "Mg40", "spin": 0.12, "from_the_added_atom_angstrom": 2.6, "bonds": "O at 1.94, O at 1.98, O at 2.06, O at 2.16, Ag at 2.59 Å"}], "unpaired_electrons_tried_in_either_method": [1], "starts": {"HSE06": 2, "r²SCAN": 13}, "largest_force_ev_per_angstrom": 0.018, "relaxed_positions_of_atoms_that_moved_over_0.15_angstrom": {"Al3": [3.83, 1.09, 4.2], "Al7": [4.27, 3.34, 5.74], "Al12": [5.09, 0.39, 6.62], "Mg35": [3.88, 6.25, 5.12], "Mg36": [9.35, 4.88, 6.04], "Mg39": [1.75, 9.01, 3.23], "Mg40": [6.68, 4.05, 6.59], "Mg43": [4.32, 3.35, 8.62], "O50": [4.63, 4.66, 6.93], "O51": [3.19, 4.42, 4.58], "O73": [3.02, 2.0, 5.51], "O76": [8.0, 5.13, 7.59], "O79": [5.32, 0.49, 4.83], "O80": [4.89, 2.0, 7.27], "O82": [2.37, 10.91, 3.71], "O88": [0.16, 0.29, 2.84], "Ag106": [6.9, 2.3, 8.49]}}, {"charge": "−1", "unpaired_electrons": 0, "carriers": "on or beside the defect", "lowest_of_the_charges_tried_at_fermi_levels": "above 4.24 eV", "formation_energy_in_r2scan_ev": 6.67, "correction_included_in_hse06_ev": -0.18, "bonds_of_the_added_Ag": "O at 2.48, Mg at 2.50, O at 2.54, Al at 2.76, Mg at 2.78 Å", "other_minima": [{"uncorrected_energy_over_this_in_hse06_ev": 0.05, "unpaired_electrons": 0}], "unpaired_electrons_tried_in_either_method": [0], "starts": {"HSE06": 3, "r²SCAN": 11}, "largest_force_ev_per_angstrom": 0.014, "relaxed_positions_of_atoms_that_moved_over_0.15_angstrom": {"Al3": [3.81, 1.07, 4.2], "Al7": [4.26, 3.29, 5.78], "Al12": [5.08, 0.39, 6.62], "Al20": [8.55, 4.67, 9.13], "Mg32": [3.8, 7.3, 2.17], "Mg35": [3.89, 6.19, 5.15], "Mg36": [9.34, 4.89, 6.02], "Mg39": [1.76, 8.98, 3.22], "Mg40": [6.68, 4.01, 6.62], "Mg43": [4.38, 3.34, 8.62], "O48": [2.74, 7.29, 3.88], "O50": [4.59, 4.67, 6.91], "O51": [3.18, 4.39, 4.58], "O55": [7.61, 4.39, 0.35], "O60": [7.79, 7.35, 5.92], "O70": [3.11, 9.13, 1.75], "O73": [2.98, 1.98, 5.49], "O76": [7.97, 5.22, 7.47], "O79": [5.31, 0.47, 4.83], "O80": [4.81, 2.0, 7.23], "O82": [2.37, 10.88, 3.69], "O88": [0.16, 0.29, 2.84], "O91": [3.41, 10.2, 6.82], "Ag106": [7.01, 2.45, 8.56]}}]}